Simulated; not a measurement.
{"formula": "K2AgCdBr5", "space_group": "Cmc2_1", "property": "refractive index and optical absorption", "method": {"name": "r²SCAN+rVV10 by independent particles, moved to HSE06's gap, without excitons, local fields, phonons or spin–orbit coupling", "program": "dft", "known_error": "In our tests on 54 crystals with direct gaps over 1.2 eV, it missed the refractive index measured below the gap by 3% on average, while Abbe numbers were about a quarter too high, and absorption near the edge was often only half the measured."}, "notes": ["The onsets share the error of HSE06's gap. In our tests on 80 compounds of Cu or Ag, HSE06 missed the measured gap by 0.35 eV on average, and was usually too narrow.", "The remaining notes are on the crystal's structure and ground state.", "r²SCAN+rVV10 puts Cu's and Ag's filled d levels too high, so such a compound's gap is typically 1 to 2 eV too narrow, and can close."], "caution": "The crystal's structure or ground state is in some doubt; see the notes after the results.", "values": {"refractive_index_at_long_wavelengths": 1.86, "electronic_permittivity": 3.45, "refractive_index_at_589_nm": 1.9, "refractive_index_at_589_nm_by_polarisation": {"along a": 1.9, "along b": 1.9, "along c": 1.91}, "birefringence_at_long_wavelengths": 0.002, "birefringence_at_589_nm": 0.003, "abbe_number": 26, "onset_of_direct_absorption_at_1_per_μm_eV": 3.77, "onset_above_band_gap_eV": 0.35, "onset_of_direct_absorption_at_10_per_μm_eV": 4.83, "direct_absorption_at_589_nm_per_μm": 0, "efficiency_of_an_ideal_solar_cell_0.5_μm_thick_by_direct_absorption_percent": 0.6}, "structure": {"cell": {"a": 4.332, "b": 19.414, "c": 12.647}, "sites": [["K", "4a", 0, 0.109, 0], ["K", "4a", 0, 0.13, 0.3736], ["Ag", "4a", 0, 0.2292, 0.7028], ["Cd", "4a", 0, 0.4091, 0.1592], ["Br", "4a", 0, 0.033, 0.7432], ["Br", "4a", 0, 0.3114, 0.3328], ["Br", "4a", 0, 0.2925, 0.0431], ["Br", "4a", 0, 0.3648, 0.6874], ["Br", "4a", 0, 0.4808, 0.9782]], "relaxed_in": "r²SCAN+rVV10", "starting_structure": "a calculated one from the Alexandria database"}, "ground_state": {"method": "r²SCAN+rVV10", "program": "dft", "energy_above_hull_meV_per_atom": 26, "magnetic_order": "none"}, "notes_on_the_results": {"notes": ["Every transition is moved up by 0.82 eV, which makes the least direct gap 3.42 eV, as in HSE06. That is also its band gap.", "The transition across r²SCAN+rVV10's least direct gap, at Γ, is forbidden or nearly so: its Kane energy 2|p|²/m is under 0.01 eV. The first transition at that point whose mean Kane energy is 1 eV or more lies 0.59 eV higher.", "Direct absorption that is under 1 per μm, but can still matter in a thick piece, begins at the least direct gap of 3.42 eV.", "Some polarisation reaches 1 per μm at 3.54 eV, and at 4.00 eV all of them do, a spread of 0.46 eV. By axis, it is first reached at 3.88 eV along a, 3.54 eV along b and 4.00 eV along c.", "Up to 10 eV, the mean ε₂, smoothed by 0.1 eV, has peaks of 3.3 at 7.0 eV, 4.5 at 7.7 eV and 4.5 at 9.0 eV.", "The remaining notes are on the crystal's structure and ground state.", "The crystal's relaxation moved far from the starting structure."]}, "run_times": {"this_property": ["HSE06 single point with band energies (18 atoms, 20 k-points, bands at 3 k-points): 28 s on 32 vCPUs (Intel Xeon).", "r²SCAN+rVV10 single point with independent-particle optics (18 atoms, 40 k-points, 20-point k-mesh for the optics, 186 bands, k·p interpolation between the k-points): 3.2 min on 4 vCPUs (Intel Xeon).", "r²SCAN+rVV10 single point with independent-particle optics (18 atoms, 40 k-points, 1 k-point for the optics, 40 empty bands): 1.8 min on 4 vCPUs (Intel Xeon).", "Together these used 35 vCPU-minutes."]}}